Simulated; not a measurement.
{"material": "amorphous Si₈₅B₁₅ oxynitride with 85% N", "nominal_atomic_percent": {"B": 6.38, "N": 48.84, "O": 8.62, "Si": 36.16}, "how_its_cells_were_made": "The learned potential PET-MAD-S 1.6 cooled 6 melts of about 100 atoms (starting temperature 4000 to 4300 K) at 110 to 120 K/ps, with its pressure corrected to DFT's, to 45% of their starting temperature, and then to 300 K in a few ps. VASP, in r²SCAN+rVV10 without spin, then relaxed each glass's atoms and volume at 0 K. Springs kept the hot anions from pairing. So fast a quench leaves more disorder than a real glass has, and the composition may really crystallise or unmix.", "cell": "Number 6 of 6. One cell's values scatter about the glass's.", "atoms_in_the_cell": {"B": 6, "N": 48, "O": 9, "Si": 36}, "structure": {"method": "A learned potential's quench, last relaxed in r²SCAN+rVV10 by our DFT code.", "cubic_cell_side_angstrom": 10.212, "positions_angstrom": {"B": [[3.08, 7.21, 2.23], [3.94, 8.75, 4.02], [5.68, 8.04, 2.22], [3.01, 9.26, 2.44], [9.55, 9.53, 1.61], [0.65, 0.75, 4.35]], "N": [[3.95, 2.51, 2.7], [5.91, 9.37, 1.5], [6.08, 6.69, 5.79], [6.74, 7.22, 8.7], [7.65, 2.29, 8.39], [6.26, 4.24, 7.0], [6.38, 1.42, 3.09], [9.28, 6.01, 6.95], [3.77, 8.07, 5.22], [8.82, 5.17, 9.22], [5.45, 4.28, 1.88], [7.18, 10.04, 9.11], [5.05, 1.52, 0.29], [4.21, 7.98, 2.73], [1.72, 8.81, 9.14], [7.24, 5.6, 3.98], [4.4, 2.42, 8.12], [8.0, 2.7, 5.54], [5.08, 4.11, 4.68], [10.09, 3.28, 7.48], [9.35, 8.05, 8.76], [1.39, 1.58, 3.39], [3.2, 10.11, 6.98], [3.54, 7.42, 7.54], [0.28, 9.57, 4.32], [0.52, 6.66, 4.24], [3.4, 10.04, 3.71], [3.25, 2.22, 5.43], [0.98, 4.41, 2.28], [7.2, 2.55, 0.77], [4.45, 5.29, 9.22], [0.99, 7.98, 6.61], [1.99, 8.11, 2.47], [2.84, 4.79, 4.12], [0.28, 3.88, 4.64], [4.61, 9.24, 9.35], [8.44, 0.17, 1.73], [9.58, 2.78, 0.14], [2.71, 3.46, 0.13], [3.18, 5.97, 1.39], [2.48, 0.91, 9.38], [9.91, 0.61, 8.86], [1.33, 5.94, 8.54], [5.87, 1.49, 6.1], [5.93, 6.67, 1.51], [8.62, 7.91, 5.21], [3.44, 4.68, 6.99], [6.64, 8.37, 3.4]], "O": [[0.04, 1.37, 5.45], [9.17, 2.51, 2.76], [8.66, 9.96, 6.81], [8.13, 4.93, 1.56], [5.74, 8.97, 7.01], [9.55, 8.27, 2.17], [7.88, 0.19, 4.44], [3.21, 9.95, 1.28], [0.49, 10.07, 1.07]], "Si": [[6.92, 1.55, 4.72], [3.13, 9.67, 8.64], [4.69, 10.01, 0.63], [3.5, 3.95, 5.48], [8.75, 9.65, 8.4], [1.17, 5.14, 3.89], [3.48, 2.21, 9.62], [8.42, 4.08, 0.23], [9.71, 2.9, 5.79], [4.22, 4.11, 3.21], [6.92, 2.67, 6.89], [7.0, 9.95, 2.69], [5.57, 2.39, 1.85], [6.71, 1.45, 9.59], [8.68, 1.83, 1.38], [6.81, 5.44, 2.34], [1.05, 0.07, 9.78], [7.18, 7.27, 4.56], [10.1, 4.95, 8.03], [9.97, 7.04, 5.77], [2.16, 4.59, 1.09], [0.45, 2.99, 3.14], [3.06, 5.9, 8.15], [9.01, 9.56, 5.29], [2.64, 8.52, 6.41], [6.1, 8.75, 8.62], [4.79, 5.66, 0.69], [4.92, 7.68, 6.45], [6.25, 5.06, 5.39], [0.77, 7.67, 8.34], [4.81, 4.15, 7.93], [0.53, 8.13, 3.29], [4.16, 1.37, 6.63], [9.4, 2.22, 8.71], [3.08, 1.5, 3.8], [8.26, 6.69, 8.45]]}}, "density": {"method": "The volume that VASP's r²SCAN+rVV10 gave after the learned potential's quench.", "known_error": "It was 4% from the measured density (root mean square) in 45 oxide glasses and dense films.", "g_per_cm3": 2.95}, "thermal_conductivity": {"method": "Calculated by the harmonic theory of Allen and Feldman, in r²SCAN+rVV10 without spin, by our plane-wave PAW DFT code. That relaxed the cell's atoms again at its volume, to 0.003 eV/Å, and found its force constants by perturbation theory, at 500 eV and Γ. They were interpolated to 4×4×4 wavevectors, with the long-ranged forces of the Born charges. A mode's diffusivity sums its couplings to the others by the heat flux, and we gave that sum's delta function a Gaussian's standard deviation of 1.9 meV, which is four spacings of the lower half of the modes. The modes have Bose–Einstein statistics, and the structure is frozen at every temperature. Anharmonicity, the long free paths of sound waves, any electrons' heat and a film's interfaces are left out.", "known_error": "It usually reads low, and it failed its check on films. For about 55 bulk oxide glasses at room temperature, it gave a median 0.8 of the measured value, and 0.65 to 1.1 for eight in ten. About a quarter of those were measured as diffusivities, which we multiplied by our own heat capacities. For 19 oxide and nitride films the median was 0.8 too, but that range was 0.5 to 1.6, and it predicted the changes between one laboratory's films no better than assuming none. In–Zn and In–Ga–Zn oxides read 0.45 to 0.75, and no oxide of Hf or Zr could be checked. Other temperatures are nearly unchecked, and the cold values can be much lower still, as Si₃N₄'s was at 100 K.", "cautions": ["Some of these results are doubtful; see the notes after them."], "at_300_k_w_per_m_k": 1.33, "along_x_y_and_z_at_300_k_w_per_m_k": [1.29, 1.4, 1.31], "by_temperature_w_per_m_k": {"100 K": 0.475, "150 K": 0.774, "200 K": 1.01, "250 K": 1.19, "300 K": 1.33, "400 K": 1.52, "500 K": 1.64, "600 K": 1.71}, "notes_on_the_results": {"cautions": ["In this cell, halving or doubling the Gaussian changes the value at 100 K by 18%."]}}, "dielectric_response": {"method": "Perturbation theory in r²SCAN+rVV10 by our DFT code, on a shifted 2×2×2 mesh, with the ions' part from the harmonic modes at Γ. One soft mode can dominate that part in a cell.", "known_error": "These weren't themselves checked against measurements. In 356 oxide cells both constants were a median 2% above those of a method in VASP, whose static constant erred by about 25% against measured oxides. That one was 1.6 to 1.8 times too high for five of nine films with much La or Zr, and only 0.4 to 0.6 of the four highest measured constants, those of Nb₂O₅, SrTa₂O₆, LaLuO₃ and a bismuth borate.", "electronic_dielectric_constant": 3.93, "static_dielectric_constant": 7.92, "mean_born_charges_e": {"B": 2.18, "N": -2.37, "O": -1.98, "Si": 3.29}}, "run_times": ["r²SCAN+rVV10 relaxation, perturbation theory with a field and Allen–Feldman sums in our DFT code (99 atoms): 324 s on 16 vCPUs (AMD EPYC)."]}